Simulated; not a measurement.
{"formula": "CeAc2NiO6", "space_group": "C2/m", "property": "Bader charges", "method": {"name": "r²SCAN+U (U = 1 eV on Ce and 2.4 eV on Ni), with Bader's analysis of the density", "program": "our DFT code", "known_error": "In our tests on over 100 crystals, our DFT code's and VASP's mean charges of an element differed by 0.01 e in the median, and by about 0.3 e at most, in perchlorates, where our DFT code's match a calculation with all the electrons."}, "notes": ["A Bader charge is not an oxidation state: in a salt it's usually smaller, and in an alloy it also counts how the atoms share the space.", "Our own script averages the atoms' charges, and gives any maximum of the density on a bond between two like atoms of a non-metal or metalloid to those atoms.", "The values leave out spin–orbit coupling.", "The remaining notes are on the crystal's structure and ground state.", "In our tests on oxides of divalent Mn or Ni, the gap in r²SCAN with a U was mostly too narrow, by up to 1.8 eV.", "r²SCAN+U can choose the wrong magnetic order, or give one to a crystal that really has none."], "structure": {"cell": {"a": 10.181, "b": 5.833, "c": 5.994, "beta": 123.82}, "sites": [["Ce", "2a", 0, 0, 0], ["Ni", "2d", 0, 0.5, 0.5], ["Ac", "4i", 0.2435, 0, 0.7257], ["O", "4i", 0.2555, 0, 0.1539], ["O", "8j", 0.0594, 0.2544, 0.3204]], "relaxed_in": "r²SCAN+U (U = 1 eV on Ce and 2.4 eV on Ni)", "starting_structure": "a calculated one from the Alexandria database"}, "values": {"mean_charges_e": {"Ce": 2.25, "Ni": 1.32, "Ac": 2.26, "O": -1.35}, "mean_basin_volumes_Å3": {"Ce": 14.8, "Ni": 9.0, "Ac": 21.6, "O": 13.5}}, "ground_state": {"method": "r²SCAN+U", "program": "our DFT code", "energy_above_hull_meV_per_atom": 92, "magnetic_order": "antiferromagnetic"}, "run_times": {"this_property": ["Our DFT code, r²SCAN+U single point with Bader charges (20 atoms, 140 k-points, spin-polarised): 38 s on 16 vCPUs (Intel Xeon)."]}}